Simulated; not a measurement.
{"formula": "Ba2NpO5", "space_group": "C2/c", "property": "relaxed structure and formation energy", "method": {"name": "r²SCAN", "program": "dft", "known_error": "On compounds of Pa to Cm in our tests, with or without rVV10, it missed over 50 measured formation enthalpies by 0.07 to 0.08 eV per atom and 147 volumes by 2.2% on average."}, "notes": ["A learned potential took the relaxation's first steps, and DFT finished it. No distortion of lower symmetry was looked for, except any that an order of spins or orbitals brings, so the crystal may be unstable against one.", "The values with spin–orbit coupling rest on a further run, with no atom moved and the spins started along c. All the others leave it out. With Pa to Cm we haven't tested the coupling's effect on the formation energy against measurement, and it can differ much between functionals and between programs.", "The hull is built from a list of measured and predicted phases of these elements, in the same method. Most of those were relaxed by a learned potential and then loosely by DFT, which in a few left the potential's cell as it was.", "In our tests the cohesive energies of Th to Cm missed by up to 1 eV per atom.", "A label such as O1 counts that element's sites, in the structure's order.", "The formation energy is relative to bcc Ba, α-Np and O₂ molecules.", "Our list of phases has no other structure of this formula, so none was compared.", "A partly filled 5f shell has several states in r²SCAN, and a calculation can end in one that is up to 0.1 eV per atom above the lowest, with another gap and another ranking of the magnetic orders.", "The moments on neptunium are the spins alone, without the orbital moment, which opposes the spin and is usually as large or larger. The real moments on neptunium, and their order, may be quite different, or they may vanish.", "Neptunium has no stable isotope, so this crystal is radioactive.", "With spin–orbit coupling a gap in r²SCAN is usually too narrow, so it needn't be nearer the real one than the gap without.", "r²SCAN can choose the wrong magnetic order, or give one to a crystal that really has none."], "structure": {"cell": {"a": 12.175, "b": 5.97, "c": 8.439, "beta": 109.91}, "sites": [["Ba", "8f", 0.1666, 0.4655, 0.3318], ["Np", "4a", 0, 0, 0], ["O", "4e", 0, 0.1096, 0.25], ["O", "8f", 0.128, 0.22, 0.0341], ["O", "8f", 0.1286, 0.2355, 0.5923]], "relaxed_in": "r²SCAN", "before_relaxation": {"source": "a calculated one from the Alexandria database", "space_group": "C2/c", "cell": {"a": 12.314, "b": 6.032, "c": 8.507, "beta": 109.84}, "sites": [["Ba", "8f", 0.1674, 0.466, 0.3318], ["Np", "4a", 0, 0, 0], ["O", "4e", 0, 0.1061, 0.25], ["O", "8f", 0.1271, 0.2213, 0.0339], ["O", "8f", 0.1286, 0.2341, 0.5915]]}}, "values": {"formation_energy_eV_per_atom": -3.254, "energy_above_hull_meV_per_atom": 0, "cohesive_energy_eV_per_atom": 6.08, "band_gap_eV": 1.94, "gap_is_direct": true, "least_direct_gap_eV": 1.94, "density_g_per_cm3": 6.82, "volume_Å3_per_atom": 18.02, "magnetic_order": "antiferromagnetic", "kind_of_order_is_decided_in_this_method": true, "net_moment_μB_per_formula_unit": 0.0, "formation_energy_with_spin_orbit_eV_per_atom": -3.288, "band_gap_with_spin_orbit_eV": 1.58, "dimensions_of_bonding": 3, "is_polar": false, "nearest_neighbours_Å": {"Np–O": 1.98, "Ba–O": 2.62}, "neighbours": {"Ba": "7 O at 2.62 to 2.86 Å", "Np": "6 O (2 at 1.98, 2 at 2.05 and 2 at 2.21 Å) [NpO₆ octahedron, uneven bonds, angles 85 to 95°]", "O1": "2 Np at 2.21 Å (146° apart) and 2 Ba at 2.86 Å", "O2": "1 Np at 1.98 Å and 3 Ba (1 at 2.68 and 2 at 2.81 Å)", "O3": "1 Np at 2.05 Å and 3 Ba (1 at 2.62, 1 at 2.64 and 1 at 2.76 Å)"}, "shortest_distances_of_other_pairs_Å": {"Ba–Ba": 3.81, "Ba–Np": 3.82}, "lowest_mixture_of_other_formulas": [{"formula": "Ba3NpO6", "space_group": "P2_1/c", "share_of_atoms": 0.625, "formation_energy_eV_per_atom": -3.199, "structure_is_from": "our own calculations"}, {"formula": "BaNpO4", "space_group": "Pbcm", "share_of_atoms": 0.375, "formation_energy_eV_per_atom": -3.286, "structure_is_from": "the Materials Project"}], "energy_above_that_mixture_meV_per_atom": -23}, "notes_on_the_results": {"notes": ["Through its 7 O, Ba shares edges with 6 Ba and 3 Np, and corners with 1 Ba and 2 Np. Through its 6 O, Np shares edges with 6 Ba, and corners with 4 Ba and 2 Np (Np–O–Np 146°).", "The relaxed crystal is itself among the listed phases, one from Alexandria.", "The band gap is direct, at the zone-boundary point k = (0.5, 0.5, 0). The valence bands are as high at the zone-boundary point k = (0.5, 0.5, −0.5), to within 0.01 eV. r²SCAN puts the filled 5f levels of neptunium too high and the empty ones too low, so the real gap may be much wider than r²SCAN's, as it was by 1.5 to 2 eV in our tests of three dioxides. Here k is in the reciprocal axes of the conventional cell."]}, "run_times": {"relaxation_and_ground_state": ["The learned potential PET-OMat, first guess at the structure, which DFT may not use (16 atoms): 9 s on 4 vCPUs (Intel Xeon).", "r²SCAN single point, 6 runs (16 atoms): from 16 s (36 k-points, light settings) to 2.4 min (162 k-points, spin-polarised) on 4 vCPUs, summing to 6.7 min.", "r²SCAN single point, 16 runs (spin-polarised): from 15 s (32 atoms, 25 k-points, light settings) to 83 s (32 atoms, 18 k-points, light settings) on 16 vCPUs, summing to 11 min.", "r²SCAN relaxation (16 atoms, 36 k-points, spin-polarised, 8 steps): 2.0 min on 4 vCPUs (AMD EPYC 9R45).", "r²SCAN single point with band energies (16 atoms, 162 k-points, bands at 153 k-points, spin-polarised): 11 s on one H100 GPU.", "r²SCAN single point with band energies, 2 runs (16 atoms, spin-polarised): 26 s (30 k-points, bands at 14 k-points) and 3.5 min (162 k-points, bands at 90 k-points) on 4 vCPUs.", "r²SCAN+SOC single point with band energies (16 atoms, 30 k-points, bands at 14 k-points): 2.6 min on 4 vCPUs (AMD EPYC 9R45).", "r²SCAN+SOC single point with band energies (16 atoms, 30 k-points, with a search for the band edges over many further k-points): 8.4 min on 16 vCPUs (Intel Xeon).", "Together these used 6.2 vCPU-hours and 11 s of an H100."]}}